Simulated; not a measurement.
{"formula": "Ca2IrAuC", "space_group": "P4/mmm", "property": "plasma frequency and Fermi velocity", "method": {"name": "r²SCAN", "program": "The DFT code and BoltzTraP2 26.3.1", "known_error": "In our tests on 28 metals, its plasma frequencies missed the measured ones by 13% in the median and were mostly too high, most of all in the magnets Fe and FeSn, at 1.7 and 2.6 times the measured."}, "notes": ["BoltzTraP2 interpolated the bands from 476 irreducible k-points. The sums over the Fermi surface are at 300 K, without spin–orbit coupling. The plasma frequency is Drude's, unscreened. All electrons are taken to have one mean free path λ, which isn't calculated. Correlations that make electrons heavier are left out."], "values": {"plasma_frequency_eV": 4.98, "rms_fermi_velocity_1e5_m_per_s": 8.07, "resistivity_times_mean_free_path_1e-16_ohm_m2": 16.4, "lowest_plasma_frequency_eV": 2.63, "highest_plasma_frequency_eV": 7.79, "resistivity_times_mean_free_path_along_best_axis_1e-16_ohm_m2": 6.84, "resistivity_times_mean_free_path_along_worst_axis_1e-16_ohm_m2": 53.8}, "structure": {"cell": {"a": 5.123, "c": 3.807}, "sites": [["Ca", "2e", 0, 0.5, 0.5], ["Ir", "1a", 0, 0, 0], ["Au", "1c", 0.5, 0.5, 0], ["C", "1b", 0, 0, 0.5]], "relaxed_in": "r²SCAN", "starting_structure": "a calculated one from the Alexandria database"}, "ground_state": {"method": "r²SCAN", "program": "dft", "energy_above_hull_meV_per_atom": 47, "magnetic_order": "none"}, "notes_on_the_results": {"notes": ["The plasma frequency is 2.63 eV in the ab plane and 7.79 along c, with a root mean square of 4.98. On their own k-mesh, these sums have 0.29 states per eV and atom at the Fermi level.", "The resistivity times λ is 53.8 × 10⁻¹⁶ Ω m² in the ab plane and 6.84 along c, with a harmonic mean of 16.4."]}, "run_times": {"this_property": ["r²SCAN single point with band energies, 4 runs (5 atoms, 432 k-points): from 12 s (bands at 195 k-points) to 17 s (bands at 320 k-points) on 4 vCPUs (AMD EPYC), summing to 58 s.", "r²SCAN single point with band energies (5 atoms, 432 k-points, bands at 476 k-points): 7 s on 16 vCPUs (AMD EPYC).", "BoltzTraP2, band interpolation and Boltzmann transport, 3 runs (5 atoms, 5 bands): from 5 s (90 irreducible k-points) to 6 s (476 irreducible k-points) on 4 vCPUs (Intel Xeon), summing to 16 s.", "Together these used 6.8 vCPU-minutes."]}}